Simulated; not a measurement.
{"formula": "CuN3", "space_group": "I4_1/amd", "property": "the electronic and static permittivities, Born charges and optical vibrations at Γ", "method": {"name": "the dielectric response, starting from the crystal as relaxed in PBE", "program": "our DFT code", "run_in": "PBE", "as_run": ["Our DFT code calculated the response to a field and the vibrations at Γ by perturbation theory in PBE, for the relaxed crystal."], "by_quantity": ["birefringence: PBE, of the electrons alone, at long wavelengths; in size", "refractive index: PBE, of the electrons alone, at long wavelengths"], "in_general": "Perturbation theory gives the electronic permittivity and, except in most magnets, the Born charges. Where it can't take the ground state's functional, another stands in. Harmonic vibrations give the ions' part. Against measurements, r²SCAN's electronic permittivity was typically 5% off (HSE06's 2%), at worst 31% high or 66% low, and the top frequency 3%. Across 120 crystals, r²SCAN's static permittivity was typically 4% off below 20, and 21% above. Our DFT code gives the electrons' response and force constants. A repeat uses VASP. Our own scripts take slopes where runs give only forces or Berry phases, impose symmetry and sum rules, find the modes, and apply Gonze and Lee's formulas."}, "notes": ["Our DFT code calculated the response to a field and the vibrations at Γ by perturbation theory in PBE, for the relaxed crystal."], "caution": "Some of these results are doubtful; see the notes after them.", "values": {"electronic_permittivity": 3.69, "static_permittivity": null, "refractive_index": 1.92, "birefringence": 1.09, "lowest_optical_vibration_at_Γ_in_cm⁻¹": -38, "highest_vibration_at_Γ_without_the_longitudinal_shift_in_cm⁻¹": 2216, "highest_vibration_at_Γ_with_the_longitudinal_shift_in_cm⁻¹": 2290}, "structure": {"origin_choice": 2, "cell": {"a": 10.303, "c": 5.819}, "sites": [["Cu", "8c", 0, 0, 0], ["N", "8d", 0, 0, 0.5], ["N", "16h", 0, 0.0307, 0.6944]], "relaxed_in": "PBE", "starting_structure": "a measured one from the Crystallography Open Database"}, "notes_on_the_results": {"notes": ["Electronic permittivity ε∞, with the ions held: 2.21 in the plane of a and b and 6.64 along c, with a mean of 3.69. Well below the gap and above the vibrations, the mean gives a refractive index of 1.920, and the birefringence is 1.090, with the higher index for a field along c.", "Born charges in e, as means over directions: Cu +0.61 (principal values +0.15, +0.63 and +1.05), N1 +1.87 (principal values −0.03, −0.03 and +5.66), N2 −1.24 (principal values −3.20, −0.32 and −0.20).", "The static permittivity is too unsure to count as a result. A vibration at Γ is imaginary, at 38i cm⁻¹, so in PBE the crystal would distort, unless zero-point motion or heat holds it. The ions' response holds only at a minimum. Moving the atoms along the vibration at 38i cm⁻¹ would lower the space group to Fddd. As calculated, the static permittivity would be 3.43 in the plane of a and b and 10.4 along c, with a mean of 5.76.", "Optical vibrations at Γ, without the longitudinal shift, run from 38i to 2216 cm⁻¹, and number 45. The lowest one's kinetic energy is 100% N, and the highest one's 100% N. With the field that a long polar wave brings, the highest frequency in any direction is 2290 cm⁻¹.", "By site, the lowest vibration's kinetic energy is 100% N2."], "on_the_method": {"caveats": ["The static permittivity is too unsure to count as a result. A vibration at Γ is imaginary, at 38i cm⁻¹, so in PBE the crystal would distort, unless zero-point motion or heat holds it."]}}, "run_times": {"this_calculation": ["Our DFT code, PBE DFPT Γ-point phonons, permittivity and Born charges with their ground state (16 atoms, 45 k-points, 128-point k-mesh for the field's response in a reduced basis): 98 s on 16 vCPUs (AMD EPYC).", "Our DFT code, PBE DFPT Γ-point phonons with their ground state (16 atoms, 180 k-points): 2.8 min on 16 vCPUs (AMD EPYC).", "Together these used 70 vCPU-minutes."]}}